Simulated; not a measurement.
{"formula": "ZrS2", "space_group": "P-3m1", "property": "relaxed structure and ground state", "method": {"name": "BEEF-vdW", "program": "VASP 6.6.1", "in_general": "The crystal is relaxed with density functional theory in VASP, a plane-wave PAW code, using BEEF-vdW, a nonlocal van der Waals functional that was trained on molecules, solids and surfaces, with spin. DFT starts from a learned potential's guess (PET-MAD or PET-OMat) where that lies near the starting structure, and from the starting structure too where the guess goes far. A few collinear magnetic orders are tried wherever a moment survives, and the relaxation keeps the starting symmetry unless such an order lowers it. All this is at 0 K, for perfectly ordered crystals, without zero-point energy, spin–orbit coupling or a Hubbard U. VASP gives the energies, forces and stresses, and our own optimiser moves the atoms and the cell, with the stress corrected for the finite cutoff."}, "values": {"volume_Å3_per_atom": 24.77, "density_g_per_cm3": 3.47, "formation_energy_eV_per_atom": -1.576, "band_gap_eV": 1.21, "least_direct_gap_eV": 1.73, "magnetic_order": "none"}, "structure": {"cell": {"a": 3.697, "c": 6.28}, "sites": [["Zr", "1a", 0, 0, 0], ["S", "2d", "1/3", "2/3", 0.2304]], "relaxed_in": "BEEF-vdW", "starting_structure": "a calculated one from the Materials Project", "before_relaxation": {"space_group": "P-3m1", "cell": {"a": 3.691, "c": 6.041}, "sites": [["Zr", "1a", 0, 0, 0], ["S", "2d", "1/3", "2/3", 0.2379]]}}, "notes_on_the_results": {"notes": ["Relaxed ZrS₂: space group P-3m1, 3 atoms in the primitive cell, 24.77 Å³ per atom, 3.47 g/cm³", "Neighbours: Zr has 6 S at 2.58 Å [ZrS₆ octahedron]. S has 3 Zr at 2.58 Å. The shortest Zr–Zr distance is 3.70 Å.", "The strongest bonds, judged by their lengths, form layers, and the shortest contact between those is S–S at 4.00 Å.", "Formation energy: −1.576 eV per atom, from hcp Zr (space group P6_3/mmc) and orthorhombic S₈ (space group Fddd).", "Magnetism: no moments survive from a start with parallel spins.", "Band gap (BEEF-vdW): 1.21 eV, indirect, from Γ to L. The least direct gap is 1.73 eV, at Γ."]}, "run_times": {"this_calculation": ["VASP, BEEF-vdW single point (3 atoms, 75 k-points, spin-polarised, light settings): 19 s on 16 vCPUs (AMD EPYC).", "The learned potential PET-OMat, finite-difference Hessian to precondition DFT's relaxation, 2 runs (3 atoms): 8 to 9 s each on 4 vCPUs (AMD EPYC).", "VASP, BEEF-vdW relaxation, 2 runs (3 atoms): 57 s (320 k-points, 3 steps) and 3.3 min (75 k-points, 4 steps) on 16 vCPUs (AMD EPYC).", "VASP, BEEF-vdW single point with band energies (3 atoms, 144 k-points, bands at 163 k-points): 55 s on 16 vCPUs (AMD EPYC).", "Together these used 89 vCPU-minutes."]}}